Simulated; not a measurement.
{"formula": "Ba4ZrO6", "space_group": "R-3c", "property": "Bader charges", "method": {"name": "r²SCAN, with Bader's analysis of the density", "program": "our DFT code", "known_error": "In our tests on over 100 crystals, our DFT code's and VASP's mean charges of an element differed by 0.01 e in the median, and by about 0.3 e at most, in perchlorates, where our DFT code's match a calculation with all the electrons."}, "notes": ["Sites are numbered by element in the order of the structure's list, and are given only where an element's atoms differ by 0.05 e or more.", "A Bader charge is not an oxidation state: in a salt it's usually smaller, and in an alloy it also counts how the atoms share the space.", "Our own script averages the atoms' charges, and gives any maximum of the density on a bond between two like atoms of a non-metal or metalloid to those atoms.", "The remaining notes are on the crystal's structure and ground state.", "The gap in r²SCAN is typically 20 to 30% too narrow, by our tests."], "values": {"mean_charges_e": {"Ba": 1.52, "Zr": 2.54, "O": -1.43}, "charges_of_unlike_sites_e": {"Ba1": 1.46, "Ba2": 1.54}, "mean_basin_volumes_Å3": {"Ba": 24.5, "Zr": 10.0, "O": 15.7}}, "structure": {"cell": {"a": 10.412, "c": 12.926}, "sites": [["Ba", "6a", 0, 0, 0.25], ["Ba", "18e", 0.3611, 0, 0.25], ["Zr", "6b", 0, 0, 0], ["O", "36f", 0.0234, 0.1772, 0.4036]], "relaxed_in": "r²SCAN", "starting_structure": "a calculated one from the Materials Project"}, "ground_state": {"method": "r²SCAN", "program": "our DFT code", "energy_above_hull_meV_per_atom": 53, "magnetic_order": "none"}, "run_times": {"this_property": ["Our DFT code, r²SCAN single point with Bader charges (22 atoms, 108 k-points): 24 s on 4 vCPUs (AMD EPYC)."]}}